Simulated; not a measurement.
{"formula": "Ca2PtZn6", "space_group": "P-3m1", "property": "surface energy and work function", "of": {"face": "(1 0 -1 1)", "termination": "Ca, with Zn at 0.81 Å beneath it as cut"}, "method": {"name": "r²SCAN on a slab", "program": "dft"}, "notes": ["The cut isn't flat, but goes round some atoms.", "The cut breaks 23.3 Ca–Zn (3.04 to 3.20 Å), 14.0 Zn–Zn (2.59 to 2.92 Å), 9.3 Ca–Ca (3.60 Å), 9.3 Ca–Pt (3.32 Å) and 4.7 Pt–Zn (2.62 Å) bonds per nm², for the two new faces together.", "The slab is bare and stoichiometric. A learned potential (PET-OMat) chose its cut and starting positions, from which r²SCAN relaxed it.", "The values leave out spin–orbit coupling."], "caution": "Some of these results are doubtful; see the notes after them.", "structure": {"cell": {"a": 5.578, "c": 5.973}, "sites": [["Ca", "2d", "1/3", "2/3", 0.1348], ["Pt", "1a", 0, 0, 0], ["Zn", "6i", 0.1747, 0.8253, 0.6645]], "relaxed_in": "r²SCAN", "starting_structure": "a calculated one from the Alexandria database", "slab": {"atoms": 27, "thickness_A": 11.3, "surface_cell": {"a": 5.58, "b": 8.17, "gamma": 70.0}}}, "values": {"surface_energy_J_per_m2": null, "work_function_eV": null}, "ground_state": {"method": "r²SCAN", "program": "dft", "energy_above_hull_meV_per_atom": 39, "magnetic_order": "none"}, "notes_on_the_results": {"notes": ["More than 3.5 Å below the face, neighbouring atoms move 0.6 Å against each other as the slab relaxes, so it may no longer be a piece of this crystal. So its figures are unreliable, and none is given as a value."], "on_the_method": {"known_error": "None applies, since it gives no value."}}, "run_times": {"this_property": ["The learned potential PET-OMat, first guess at the structure, which DFT may not use (9 atoms): 10 s on 4 vCPUs (AMD EPYC).", "The learned potential PET-OMat, screening and relaxations of candidate slabs, 3 runs (at most 112 atoms): from 31 s (1 face) to 3.6 min (13 faces) on 16 vCPUs (Intel Xeon), summing to 4.8 min.", "r²SCAN relaxation in a fixed cell, 4 runs (27 atoms, 49 k-points, cell with vacuum): from 14 s (4 steps) to 92 s (7 steps) on 16 vCPUs, summing to 3.2 min.", "r²SCAN single point, 7 runs: from 9 s (9 atoms, 1,100 k-points) to 66 s (27 atoms, 100 k-points, cell with vacuum) on 16 vCPUs, summing to 4.1 min.", "Together these used 3.2 vCPU-hours.", "These runs were for 4 cuts of its faces together."]}}